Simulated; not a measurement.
{"material": "Im-3m Mo(110) on Pnma Cr₃C(010)", "family": "joints between two conductors", "design": {"substrate": "Cr3C", "film": "Mo", "fit": 1}, "method": "One abrupt interface between two stoichiometric slabs in vacuum, at 0 K, with the film strained to the substrate. Indices are on the axes of each space group's standard setting. Each crystal was relaxed beforehand in r²SCAN+rVV10 in VASP. The learned potential PET-MAD ranked its faces and endings, and with D3 chose the arrangement, and but for magnetic metals and some other magnets set the film's thinning and inner displacements and each slab's far face, which DFT holds as they are. r²SCAN+rVV10 in our DFT code (PAW, 480 eV, dipole correction) relaxed up to 6 Å on each side of the interface, and the same atoms of each slab alone, for up to three pairs of endings. The values are those of the pair with the highest work of separation less the cost of its two cuts, which is the potential's less what the bare slabs gain in DFT.", "check_against_measurements": {"summary": "The works were compared with published values for 30 pairs. The 6 pairs of solid elements, whose values rest on estimated surface energies, were 0.27 J/m² off (root mean square), but the 24 of a metal on a carbide, nitride or boride, mostly measured as liquid drops and then raised by 28% (the median by which the solid metals' calculated surface energies exceed their liquids' measured surface tensions), were 1.3 J/m² too high on average, and their differences hardly beat predicting none (1.15 against 1.26 J/m²). The work functions of 41 faces, nearly all of elements, were 0.31 eV off, and 0.11 eV too low on average. Works between other compounds, and the distance, are unchecked. About a fifth of the library was added after this comparison: most of its magnets, ordered alloys and semimetals, every crystal of over 24 atoms, and those with Pr, Nd or a noble gas.", "properties": {"work of separation": {"bar": "missed, with an error in a change of 1.18 J/m², against a bar of 0.45 and 1.44 for predicting no change", "least_change_taken_as_resolved": "1.45 J/m²"}, "contact potential": {"bar": "missed, with an error in a change of 0.41 eV, against a bar of 0.30 and 0.82 for predicting no change", "least_change_taken_as_resolved": "0.45 eV"}}}, "warnings": ["Nothing tests how far the two crystals would react in time, or whether this interface could be grown. Other faces, endings or oxygen contents can give very different values."], "substrate": {"formula": "Cr3C", "space_group": "Pnma", "lattice_lengths_A": [5.187, 6.558, 4.47], "face": "(010)", "cells_in_the_ending": 1, "outer_planes_before_relaxing": "Cr₂, Cr₂ at 0.7 Å, Cr₂C₂ at 2.0 Å", "on_the_relaxed_bare_face": "each element's outermost atom lies at a depth of 0.0 Å for Cr and 1.9 Å for C", "bare_work_function_eV": 4.73}, "film": {"formula": "Mo", "space_group": "Im-3m", "lattice_lengths_A": [3.149, 3.149, 3.149], "face": "(110)", "cells_in_the_ending": 1, "outer_planes_before_relaxing": "Mo, Mo at 2.2 Å", "note": "The lattice lengths are the unstrained crystal's, and the bare levels the strained film's.", "bare_work_function_eV": 4.69}, "fit": "10 cells of Mo(110) on 3 of Cr₃C(010), with [3-31] along [101], in 69.6 Å² and 156 atoms; the film is strained by +0.9% and −1.7% in the plane and +0.3% along its normal", "values": {"work_of_separation_J_per_m2": 6.24, "shortest_distance_across_A": 2.41, "contact_potential_eV": -0.04}, "standard_errors": {}, "definitions": {"work_of_separation_J_per_m2": "The energy to part the interface into two relaxed slabs, with the film still strained.", "shortest_distance_across_A": "The shortest distance between an atom of the substrate and one of the film.", "contact_potential_eV": "The film's work function less the substrate's, on the bare faces that join."}, "search": ["the learned potential PET-MAD, with D3's dispersion, relaxed 30 placings of 3 pairs of endings, and has a work of separation of 6.48 J/m² for this one", "Cr₃C ends, before relaxing and in one cell of its face, in Cr₂, Cr₂ at 0.7 Å, Cr₂C₂ at 2.0 Å"], "other_endings": ["in the same DFT with Cr₃C ending in Cr₂, Cr₂C₂ at 1.3 Å, Cr₂ at 2.6 Å, which ranks 0.91 J/m² behind: contact potential +0.38 eV and work of separation 5.60 J/m², with a bare work function of 4.31 eV for Cr₃C and Mo–Cr nearest across (its joined cell's furthest atom, of Cr, moved 0.59 Å)", "in the same DFT with Cr₃C ending in Cr₂C₂, Cr₂ at 1.3 Å, Cr₂ at 2.0 Å, which ranks 1.37 J/m² behind: contact potential +0.68 eV and work of separation 4.91 J/m², with a bare work function of 4.01 eV for Cr₃C and Mo–C nearest across (its joined cell's furthest atom, of C, moved 0.63 Å)"], "bonding": "shortest distance across 2.41 Å (Mo–Cr, the film's atom first); contacts within 1.17 times their covalent radii and 0.7 Å of both atoms' shortest: Mo–Cr 47.4 per nm² at 2.41–3.17 Å", "structure": {"cell_A": [[4.47, 5.187, 0.0], [-8.94, 5.187, 0.0], [0.0, 0.0, 38.4]], "symbols": "Cr Cr C C Cr Cr Cr Cr Cr Cr C C Cr Cr Cr Cr Cr Cr C C Cr Cr Cr Cr Cr Cr C C Cr Cr Cr Cr Cr Cr C C Cr Cr Cr Cr Cr Cr C C Cr Cr Cr Cr Cr Cr C C Cr Cr Cr Cr Cr Cr C C Cr Cr Cr Cr Cr Cr C C Cr Cr Cr Cr Cr Cr C C Cr Cr Cr Cr Cr Cr C C Cr Cr Cr Cr Cr Cr C C Cr Cr Cr Cr Mo Mo Mo Mo Mo Mo Mo Mo Mo Mo Mo Mo Mo Mo Mo Mo Mo Mo Mo Mo Mo Mo Mo Mo Mo Mo Mo Mo Mo Mo Mo Mo Mo Mo Mo Mo Mo Mo Mo Mo Mo Mo Mo Mo Mo Mo Mo Mo Mo Mo Mo Mo Mo Mo Mo Mo Mo Mo Mo Mo", "substrate_atoms": 96, "positions_from_the_learned_potential_A": [[-5.12, 5.1, 6.92], [-1.59, 7.69, 6.93], [-4.28, 8.47, 6.95], [-2.43, 5.88, 6.95], [-3.78, 6.84, 7.94], [-2.92, 9.43, 7.94], [-5.18, 3.51, 8.82], [-1.52, 6.1, 8.82], [-3.76, 5.34, 10.02], [-2.94, 7.94, 10.02], [-0.29, 7.11, 10.05], [-6.41, 4.52, 10.06], [-1.52, 6.09, 11.32], [-5.18, 3.5, 11.32], [-2.95, 9.47, 12.05], [-3.76, 6.88, 12.05], [-5.16, 5.06, 13.33], [-1.55, 7.65, 13.33], [-4.15, 8.43, 13.33], [-2.55, 5.84, 13.33], [-3.78, 6.86, 14.56], [-2.91, 9.45, 14.57], [-5.13, 3.55, 15.42], [-1.51, 6.15, 15.41], [-3.69, 5.34, 16.57], [-2.87, 7.91, 16.55], [-0.38, 7.22, 16.74], [-6.39, 4.55, 16.63], [-1.64, 6.31, 18.19], [-5.1, 3.71, 18.09], [-3.03, 9.16, 18.48], [-4.01, 6.55, 18.5], [3.82, 5.1, 6.92], [-6.06, 7.69, 6.93], [0.19, 3.29, 6.95], [-6.9, 5.88, 6.95], [0.68, 1.66, 7.94], [1.55, 4.25, 7.94], [-5.18, 8.69, 8.82], [-5.99, 6.1, 8.82], [-8.23, 5.34, 10.02], [1.53, 2.75, 10.02], [-4.76, 7.11, 10.05], [2.53, 4.52, 10.06], [-5.99, 6.09, 11.32], [-5.18, 8.68, 11.32], [1.52, 4.28, 12.05], [0.71, 1.69, 12.05], [3.78, 5.06, 13.33], [-6.02, 7.65, 13.33], [0.32, 3.25, 13.33], [-7.02, 5.84, 13.33], [0.68, 1.68, 14.57], [1.54, 4.28, 14.57], [-5.17, 8.7, 15.33], [-6.01, 6.11, 15.34], [-8.27, 5.35, 16.54], [1.5, 2.77, 16.54], [-4.74, 7.1, 16.53], [2.52, 4.56, 16.56], [-6.14, 6.18, 17.82], [-5.12, 8.68, 17.76], [1.71, 4.02, 18.52], [0.63, 1.43, 18.5], [-0.65, 5.1, 6.92], [-1.59, 2.51, 6.93], [-4.28, 3.29, 6.95], [2.04, 5.88, 6.95], [0.68, 6.84, 7.94], [-2.92, 4.25, 7.94], [-0.71, 3.51, 8.82], [-1.52, 0.91, 8.82], [0.71, 5.34, 10.02], [-2.94, 2.75, 10.02], [-0.29, 1.93, 10.05], [-1.94, 4.52, 10.06], [-1.52, 0.9, 11.32], [-0.71, 3.5, 11.32], [-2.95, 4.28, 12.05], [0.71, 6.88, 12.05], [-0.69, 5.06, 13.33], [-1.55, 2.46, 13.33], [-4.15, 3.25, 13.33], [1.92, 5.84, 13.33], [0.68, 6.88, 14.57], [-2.91, 4.28, 14.57], [-0.71, 3.54, 15.36], [-1.57, 0.94, 15.35], [0.64, 5.37, 16.59], [-2.92, 2.78, 16.59], [-0.38, 1.98, 16.61], [-1.79, 4.61, 16.69], [-1.58, 0.92, 17.92], [-0.56, 3.55, 17.96], [-2.77, 4.01, 18.51], [0.72, 6.63, 18.51], [-0.77, 1.34, 31.48], [-8.82, 5.23, 29.34], [-0.78, 1.34, 27.11], [-8.82, 5.23, 24.89], [-0.76, 1.33, 22.68], [-8.86, 5.16, 20.41], [0.12, 3.94, 31.48], [1.01, 2.64, 29.34], [0.12, 3.94, 27.11], [1.01, 2.63, 24.9], [0.11, 3.93, 22.68], [0.98, 2.67, 20.54], [1.01, 6.53, 31.48], [1.91, 5.23, 29.34], [1.01, 6.53, 27.11], [1.91, 5.23, 24.9], [1.01, 6.53, 22.69], [1.88, 5.3, 20.55], [-2.56, 3.94, 31.48], [-1.67, 2.64, 29.34], [-2.57, 3.94, 27.11], [-1.67, 2.64, 24.9], [-2.54, 3.93, 22.67], [-1.66, 2.59, 20.36], [-1.67, 6.53, 31.48], [-0.77, 5.23, 29.34], [-1.67, 6.53, 27.11], [-0.77, 5.23, 24.9], [-1.65, 6.52, 22.66], [-0.75, 5.16, 20.37], [-5.24, 3.94, 31.48], [-4.35, 2.64, 29.34], [-5.25, 3.94, 27.11], [-4.35, 2.64, 24.89], [-5.24, 3.94, 22.66], [-4.37, 2.67, 20.49], [-4.35, 6.53, 31.48], [-3.46, 5.23, 29.34], [-4.35, 6.53, 27.11], [-3.46, 5.24, 24.89], [-4.35, 6.53, 22.65], [-3.43, 5.23, 20.51], [-3.46, 9.12, 31.48], [-2.56, 7.82, 29.34], [-3.46, 9.12, 27.11], [-2.56, 7.83, 24.88], [-3.45, 9.11, 22.64], [-2.48, 7.83, 20.46], [-7.03, 6.53, 31.48], [-6.14, 5.23, 29.34], [-7.04, 6.53, 27.11], [-6.14, 5.23, 24.88], [-7.03, 6.5, 22.66], [-6.11, 5.31, 20.35], [2.8, 3.94, 31.48], [-5.24, 7.82, 29.34], [2.8, 3.94, 27.11], [-5.24, 7.82, 24.89], [2.81, 3.92, 22.68], [-5.25, 7.83, 20.32]], "relaxed_positions_A": [[-5.12, 5.1, 6.92], [-1.59, 7.69, 6.93], [-4.28, 8.47, 6.95], [-2.43, 5.88, 6.95], [-3.78, 6.84, 7.94], [-2.92, 9.43, 7.94], [-5.18, 3.51, 8.82], [-1.52, 6.1, 8.82], [-3.76, 5.34, 10.02], [-2.94, 7.94, 10.02], [-0.29, 7.11, 10.05], [-6.41, 4.52, 10.06], [-1.52, 6.09, 11.32], [-5.18, 3.5, 11.32], [-2.95, 9.47, 12.05], [-3.76, 6.88, 12.05], [-5.16, 5.06, 13.33], [-1.55, 7.65, 13.33], [-4.15, 8.43, 13.33], [-2.55, 5.84, 13.33], [-3.75, 6.87, 14.59], [-2.94, 9.45, 14.59], [-5.17, 3.53, 15.42], [-1.49, 6.13, 15.4], [-3.72, 5.33, 16.6], [-2.86, 7.89, 16.63], [-0.42, 7.23, 16.77], [-6.41, 4.54, 16.62], [-1.59, 6.13, 18.09], [-5.13, 3.69, 18.1], [-3.09, 9.24, 18.5], [-4.06, 6.57, 18.53], [3.82, 5.1, 6.92], [-6.06, 7.69, 6.93], [0.19, 3.29, 6.95], [-6.9, 5.88, 6.95], [0.68, 1.66, 7.94], [1.55, 4.25, 7.94], [-5.18, 8.69, 8.82], [-5.99, 6.1, 8.82], [-8.23, 5.34, 10.02], [1.53, 2.75, 10.02], [-4.76, 7.11, 10.05], [2.53, 4.52, 10.06], [-5.99, 6.09, 11.32], [-5.18, 8.68, 11.32], [1.52, 4.28, 12.05], [0.71, 1.69, 12.05], [3.78, 5.06, 13.33], [-6.02, 7.65, 13.33], [0.32, 3.25, 13.33], [-7.02, 5.84, 13.33], [0.7, 1.68, 14.57], [1.52, 4.28, 14.58], [-5.19, 8.7, 15.32], [-5.99, 6.09, 15.33], [-8.27, 5.33, 16.53], [1.52, 2.74, 16.55], [-4.74, 7.12, 16.53], [2.49, 4.55, 16.56], [-6.12, 6.15, 17.81], [-5.13, 8.71, 17.79], [1.68, 4.03, 18.53], [0.61, 1.43, 18.51], [-0.65, 5.1, 6.92], [-1.59, 2.51, 6.93], [-4.28, 3.29, 6.95], [2.04, 5.88, 6.95], [0.68, 6.84, 7.94], [-2.92, 4.25, 7.94], [-0.71, 3.51, 8.82], [-1.52, 0.91, 8.82], [0.71, 5.34, 10.02], [-2.94, 2.75, 10.02], [-0.29, 1.93, 10.05], [-1.94, 4.52, 10.06], [-1.52, 0.9, 11.32], [-0.71, 3.5, 11.32], [-2.95, 4.28, 12.05], [0.71, 6.88, 12.05], [-0.69, 5.06, 13.33], [-1.55, 2.46, 13.33], [-4.15, 3.25, 13.33], [1.92, 5.84, 13.33], [0.71, 6.88, 14.58], [-2.94, 4.29, 14.59], [-0.72, 3.52, 15.35], [-1.56, 0.93, 15.35], [0.61, 5.35, 16.63], [-2.96, 2.77, 16.6], [-0.35, 1.95, 16.58], [-1.8, 4.58, 16.66], [-1.6, 0.93, 17.9], [-0.57, 3.5, 17.95], [-2.76, 4.02, 18.52], [0.74, 6.68, 18.52], [-0.76, 1.35, 31.51], [-8.81, 5.24, 29.38], [-0.77, 1.35, 27.15], [-8.82, 5.24, 24.92], [-0.76, 1.35, 22.71], [-8.86, 5.15, 20.44], [0.13, 3.94, 31.51], [1.03, 2.65, 29.38], [0.13, 3.94, 27.15], [1.02, 2.64, 24.93], [0.12, 3.94, 22.7], [0.99, 2.66, 20.55], [1.02, 6.54, 31.51], [1.92, 5.24, 29.38], [1.02, 6.54, 27.15], [1.92, 5.23, 24.92], [1.03, 6.54, 22.72], [1.89, 5.32, 20.57], [-2.55, 3.94, 31.51], [-1.66, 2.65, 29.38], [-2.55, 3.94, 27.15], [-1.66, 2.65, 24.92], [-2.54, 3.94, 22.69], [-1.65, 2.6, 20.39], [-1.66, 6.54, 31.51], [-0.76, 5.24, 29.38], [-1.66, 6.54, 27.15], [-0.77, 5.24, 24.91], [-1.66, 6.53, 22.69], [-0.74, 5.18, 20.37], [-5.23, 3.94, 31.51], [-4.34, 2.65, 29.38], [-5.24, 3.94, 27.15], [-4.34, 2.64, 24.92], [-5.23, 3.95, 22.69], [-4.37, 2.68, 20.53], [-4.34, 6.54, 31.51], [-3.44, 5.24, 29.38], [-4.34, 6.54, 27.15], [-3.45, 5.24, 24.92], [-4.34, 6.54, 22.67], [-3.41, 5.23, 20.51], [-3.45, 9.13, 31.51], [-2.55, 7.83, 29.38], [-3.45, 9.13, 27.15], [-2.55, 7.84, 24.91], [-3.45, 9.12, 22.66], [-2.48, 7.82, 20.46], [-7.02, 6.54, 31.51], [-6.13, 5.24, 29.38], [-7.02, 6.54, 27.15], [-6.13, 5.24, 24.9], [-7.03, 6.51, 22.7], [-6.1, 5.33, 20.36], [2.81, 3.94, 31.51], [-5.23, 7.83, 29.38], [2.81, 3.94, 27.15], [-5.23, 7.83, 24.91], [2.81, 3.92, 22.71], [-5.24, 7.84, 20.35]], "largest_force_eV_per_A": 0.061}, "run_times": ["structure search with the learned potential PET-MAD and D3 (156 atoms): 408 s on 16 vCPUs (AMD EPYC).", "r²SCAN+rVV10 relaxation of a slab in our DFT code, 7 runs (60 to 156 atoms): 61 to 652 s each on 16 vCPUs (AMD EPYC, Intel Xeon).", "r²SCAN+rVV10 single point of a slab in our DFT code, 3 runs (156 atoms): 287 to 693 s each on 60 vCPUs (Intel Xeon).", "r²SCAN+rVV10 single point of a slab in our DFT code, 4 runs (60 to 96 atoms): 37 to 157 s each on 16 vCPUs (AMD EPYC, Intel Xeon)."]}